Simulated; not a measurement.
{"series": "Core levels after adsorption of CHx on Ir(111), with a quarter layer of O in fcc hollows (2×2)", "what_changes": "the number of H", "about": "These values are gathered from the members' own records, and the series may have further members that aren't given here. A pair of members is compared in the methods that have both. The methods disagree on it if two put it in opposite orders, each by more than any stated margin, and it's otherwise too close to tell if one is within that margin. Signs are counted likewise. A percentage is null where the mean size is within the margin. Agreement between methods doesn't show that they're right.", "quantities": [{"quantity": "C 1s binding energy from the Fermi level, in eV", "methods_and_checks": ["Plane-wave PAW DFT in VASP 6.6.1, as the difference of total energies with and without a core hole, corrected on a surface for the hole's periodic images. Each functional takes the same structure, which r²SCAN+rVV10 in our DFT code relaxed, mostly from a learned potential's proposal. Each element's binding energies are tied to one measured line, so the functionals' agreement on their size shows little, and it's their changes between members that test them. The runs have a frozen core, and on our test molecules r²SCAN's 2p shifts of Al, Si, P and S were on average 6 to 7% larger than all-electron PySCF's, by up to 0.6 eV, and some metals' were off by as large a share or more. A small shift whose initial- and final-state parts nearly cancel can be off by a larger one. A member with unlike atoms of an element gives the sort that its note names. Unless the quantity names an element, that atom can be of another element from one member to the next, as the one that binds comes first. Outside metals each face has its own zero, its vacuum level, so a change of binding energy between faces includes that of their potentials, and spectra wouldn't show it as it stands. Members can differ in their site and coverage, and their own records have the known errors."], "members": [{"member": "CH2", "note": "1s of C in CH2, bonded to 2 H, and to 2 Ir of the surface", "r²SCAN": 283.12, "RPBE": 283.23, "PBEsol": 283.32}, {"member": "CH3", "note": "1s of C in CH3, bonded to 3 H, and to Ir of the surface", "r²SCAN": 282.35, "RPBE": 282.51, "PBEsol": 282.52}], "agreement": {"margin": 0.1, "all methods": {"on_each_member's_sign": {"agree": 2, "disagree": 0}, "on_each_pair's_order": {"agree": 1, "disagree": 0}}, "RPBE against r²SCAN": {"on_each_member's_sign": {"agree": 2, "disagree": 0}, "on_each_pair's_order": {"agree": 1, "disagree": 0}, "mean_difference": 0.135, "mean_absolute_difference_as_percent_of_the_mean_size": 0.0, "mean_absolute_difference_in_changes_between_members_as_percent_of_their_mean_size": 6.5}, "PBEsol against r²SCAN": {"on_each_member's_sign": {"agree": 2, "disagree": 0}, "on_each_pair's_order": {"agree": 1, "disagree": 0}, "mean_difference": 0.185, "mean_absolute_difference_as_percent_of_the_mean_size": 0.1, "mean_absolute_difference_in_changes_between_members_as_percent_of_their_mean_size": 3.9}}}, {"quantity": "shift from the substrate's own line, of a surface atom that the species has changed, in eV", "methods_and_checks": ["Plane-wave PAW DFT in VASP 6.6.1, as the difference of total energies with and without a core hole, corrected on a surface for the hole's periodic images. Each functional takes the same structure, which r²SCAN+rVV10 in our DFT code relaxed, mostly from a learned potential's proposal. Each element's binding energies are tied to one measured line, so the functionals' agreement on their size shows little, and it's their changes between members that test them. The runs have a frozen core, and on our test molecules r²SCAN's 2p shifts of Al, Si, P and S were on average 6 to 7% larger than all-electron PySCF's, by up to 0.6 eV, and some metals' were off by as large a share or more. A small shift whose initial- and final-state parts nearly cancel can be off by a larger one. A member with unlike atoms of an element gives the sort that its note names. Unless the quantity names an element, that atom can be of another element from one member to the next, as the one that binds comes first. Outside metals each face has its own zero, its vacuum level, so a change of binding energy between faces includes that of their potentials, and spectra wouldn't show it as it stands. Members can differ in their site and coverage, and their own records have the known errors."], "members": [{"member": "CH2", "note": "4f7/2 of surface Ir bonded to O and 9 Ir, and to C of the species", "r²SCAN": 0.16, "RPBE": 0.15, "PBEsol": 0.14}, {"member": "CH3", "note": "4f7/2 of surface Ir bonded to 9 Ir, and to C of the species", "r²SCAN": -0.46, "RPBE": -0.44, "PBEsol": -0.44}], "agreement": {"margin": 0.1, "all methods": {"on_each_member's_sign": {"agree": 2, "disagree": 0}, "on_each_pair's_order": {"agree": 1, "disagree": 0}}, "RPBE against r²SCAN": {"on_each_member's_sign": {"agree": 2, "disagree": 0}, "on_each_pair's_order": {"agree": 1, "disagree": 0}, "mean_difference": 0.005, "mean_absolute_difference_as_percent_of_the_mean_size": 4.8, "mean_absolute_difference_in_changes_between_members_as_percent_of_their_mean_size": 4.8}, "PBEsol against r²SCAN": {"on_each_member's_sign": {"agree": 2, "disagree": 0}, "on_each_pair's_order": {"agree": 1, "disagree": 0}, "mean_difference": 0.0, "mean_absolute_difference_as_percent_of_the_mean_size": 6.5, "mean_absolute_difference_in_changes_between_members_as_percent_of_their_mean_size": 6.5}}}]}